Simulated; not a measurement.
{"what": "The passage of one V atom through graphene with a divacancy whose 4 rim atoms each carry one H.", "series": ["Metals through graphene with a divacancy whose 4 rim atoms each carry one H (the metal changes)", "V through openings in graphene (the opening changes)"], "method": "Plane-wave PAW DFT in our DFT code, with a smooth cutoff about 510 eV, Gaussian smearing of 0.05 eV, a dipole correction and a search for lower electronic states at each minimum and top. Structures, and every value that names no other method, are from r²SCAN+rVV10 on a shifted 2×2 k-mesh, at its own lattice constant. The values of HSE06+rVV10, rev-vdW-DF2, RPBE are single points at those structures, and not their own minima or saddles. HSE06's rVV10 has our DFT code's own fitted damping. RPBE has no dispersion. Each value under energies includes the change that r²SCAN+rVV10 gave on a shifted 4×4 k-mesh. The periodic cell is neutral, with one guest, and the sheet free-standing, with no substrate, metal film or field. Energies are static, with no zero-point or thermal terms, and with collinear spin and no spin–orbit coupling.", "search": "The learned potential PET-MAD-S 1.6 proposed the structures: it dropped the atom on up to ten spots of each face (or of one, where they're alike) and put it at 16 random places in the sheet, all within 2.5 Å of the defect's middle, and relaxed 1 way through, of which 1 had its minima relaxed in DFT. The minima and tops given here were then relaxed in r²SCAN+rVV10, with every atom free and the cell fixed, the tops by a climbing elastic band. The atom was also dropped into the widest channel in r²SCAN+rVV10 itself. The path is the lowest over all those hops, which may be joined through copies by symmetry. Hops that looked far lower than the highest weren't climbed. No path was tried on which the atom stays behind in place of one of the sheet's, so a lower route may exist.", "lab_check": "The barriers are unchecked, as we found no measured one for a metal's passage through a known opening. Against related measurements, mostly on supported sheets or bulk crystals, r²SCAN+rVV10 missed two of our marks. Taking a top under the free atom's energy plus 0.3 eV as passable, it gave 4 of 5 reported outcomes (3 of them inferred with DFT's help), but not the only one that was blocked, Au at bilayer silica. For K on graphene it gave a binding 46% (0.46 eV) stronger, and a height just over 7% lower, than those on graphite, against marks of 25% and 7%. It met our marks on 6 bond lengths in graphene's holes (1.2% off on average; 4 are EXAFS fits of N-doped carbon powders) and on adatoms' sites and magnetism (5 of 6 right, but not Co's site).", "known_errors": "The search can miss a lower path or minimum. A second one, with other random starts and twice the effort, moved 5 of 58 random cases' barriers by over 0.1 eV: one down by 0.4 eV (53%), and four up by 8 to 14%. Another learned potential led DFT to a barrier over 0.1 eV lower in 2 of 27 (by 4 to 5%), and to such a deeper minimum in 1 of 28 (by 7% of its binding). Cells about twice as large moved 10 barriers by 0.05 eV on average (1.5% of their mean, but 45% of the smallest), and their binding energies by up to 7%, though the cases that depend most on the k-mesh weren't among them. In 4 cases VASP, on the same structures, differed by up to 0.02 eV in the barrier (at most 8%) and up to 0.13 eV in the binding energy (29% of that one).", "definitions": "A minimum counts if the guest has pulled none of the sheet's atoms from its place and lies within 3.3 Å of the defect's axis, or else only where no other was found. A landing is the lowest such one that an atom dropped from that side relaxed into, which can lie within the sheet, or at which the proposed paths stopped at over 0.5 Å from the middle on that side, if the way from there has the same top. A barrier is the path's top over that landing, so it leaves out the energy to get away again afterwards. The binding energy is the free atom's and the empty sheet's, less that of the deepest minimum that counts, which needn't lie on the path. A height is over the sheet's middle plane, as that lies about the atom. The solid metal is bcc V.", "empty_sheet": {"cell": "C70H4", "unstrained_lattice_constant_A": 2.455, "faces_are_alike": true, "widest_straight_channel_radius_to_the_nuclei_A": 1.35, "buckling_A": 1.16, "cell_moment_muB": {"r²SCAN+rVV10": 0.0, "HSE06+rVV10": 0.0, "rev-vdW-DF2": 0.0, "RPBE": 0.0}, "work_function_of_the_upper_face_eV": 4.27, "about": "This is the lowest form that was found from starts near the plain cut. One whose atoms have hopped to other sites could be lower.", "largest_move_as_the_opening_relaxed_A": 1.48}, "free_atom_moment_muB": {"r²SCAN+rVV10": 5.0, "HSE06+rVV10": 5.0, "rev-vdW-DF2": 5.0, "RPBE": 5.0}, "outcome": "In r²SCAN+rVV10 the cell's moment is 3 μB at the upper landing and 1 at the top, so the barrier assumes that the spin changes freely on the way. In r²SCAN+rVV10 the opening holds the atom 1.1 eV more tightly than the perfect sheet does, so getting away costs more than passing.", "energies": {"barrier_from_above_eV": {"r²SCAN+rVV10": 0.84, "HSE06+rVV10": 0.74, "rev-vdW-DF2": 0.86, "RPBE": 0.92}, "binding_energy_eV": {"r²SCAN+rVV10": 2.19, "HSE06+rVV10": 1.7, "rev-vdW-DF2": 2.51, "RPBE": 1.8}, "top_over_the_free_atom_eV": {"r²SCAN+rVV10": -1.35, "HSE06+rVV10": -0.96, "rev-vdW-DF2": -1.65, "RPBE": -0.89}, "deepest_minimum_over_the_solid_metal_eV": {"r²SCAN+rVV10": 2.72}, "top_over_the_solid_metal_eV": {"r²SCAN+rVV10": 3.56}, "deepest_minimum_over_an_adatom_on_the_perfect_sheet_eV": {"r²SCAN+rVV10": -1.11, "HSE06+rVV10": -0.94, "rev-vdW-DF2": -1.24, "RPBE": -1.15}, "top_over_an_adatom_on_the_perfect_sheet_eV": {"r²SCAN+rVV10": -0.27, "HSE06+rVV10": -0.2, "rev-vdW-DF2": -0.39, "RPBE": -0.23}}, "agreement": {"barrier_from_above": "The 4 functionals span 0.18 eV (21% of r²SCAN+rVV10's value), and agree on the sign.", "binding_energy": "The 4 functionals span 0.81 eV (37% of r²SCAN+rVV10's value), and agree on the sign.", "top_over_the_free_atom": "The 4 functionals span 0.76 eV (56% of r²SCAN+rVV10's value), and agree on the sign."}, "rates": {"about": "log₁₀ of the passages a second of an atom at the upper landing, by Arrhenius's law with an assumed, and not calculated, attempt frequency of 10¹³ per second. It leaves out getting away on the far side, and the atom's leaving by easier ways.", "at_100_C": {"r²SCAN+rVV10": 1.7, "HSE06+rVV10": 3.0, "rev-vdW-DF2": 1.4, "RPBE": 0.6, "spread_in_decades": 2.4}, "at_400_C": {"r²SCAN+rVV10": 6.7, "HSE06+rVV10": 7.5, "rev-vdW-DF2": 6.6, "RPBE": 6.1, "spread_in_decades": 1.3}}, "landing_from_above": {"height_A": 0.71, "nearest_neighbours_A": {"H": [1.89, 1.89], "C": [2.14, 2.14, 2.15, 2.15]}, "guest_hirshfeld_moment_muB": 2.49, "guest_bader_charge_e": 1.18, "largest_move_of_a_sheet_atom_A": 0.74, "cell_moment_muB": {"r²SCAN+rVV10": 3.0, "HSE06+rVV10": 3.0, "rev-vdW-DF2": 3.0, "RPBE": 3.0}, "work_function_of_the_upper_face_eV": 4.15}, "top_of_the_path": {"height_A": -0.0, "nearest_neighbours_A": {"H": [1.9, 1.9, 1.9, 1.9], "C": [2.07, 2.07, 2.07, 2.07]}, "guest_hirshfeld_moment_muB": 1.7, "guest_bader_charge_e": 1.29, "largest_move_of_a_sheet_atom_A": 0.6, "cell_moment_muB": {"r²SCAN+rVV10": 1.0, "HSE06+rVV10": 1.0, "rev-vdW-DF2": 1.62, "RPBE": 1.13}, "work_function_of_the_upper_face_eV": 3.92, "energy_of_bending_the_sheet_alone_eV": 1.94}, "path": {"about": "From above to below, in r²SCAN+rVV10, without the finer mesh. Energies count from the landing from above, and the images' include the smearing's entropy.", "steps": [{"minimum_eV": 0.0, "height_A": 0.71, "nearest_neighbours_A": {"H": [1.89, 1.89], "C": [2.14, 2.14, 2.15, 2.15]}}, {"hop": "climbed", "top_eV": 0.81, "images_height_A": [0.71, 0.49, -0.0, -0.49, -0.71], "images_eV": [0.0, 0.16, 0.81, 0.16, 0.0], "images_cell_moment_muB": [3.0, 3.0, 1.0, 3.0, 3.0]}, {"minimum_eV": 0.0, "height_A": -0.71, "nearest_neighbours_A": {"H": [1.89, 1.89], "C": [2.14, 2.14, 2.15, 2.15]}}], "crosses_this_far_from_the_axis_A": 0.0}, "structures": {"about": "Cartesian positions in Å, from r²SCAN+rVV10, of the guest and of 24 of the sheet's atoms about its way.", "cell": [[14.728, 0.0, 0.0], [-7.364, 12.755, 0.0], [0.0, 0.0, 14.0]], "empty": ["C -1.83 2.49 0.25", "C -0.61 1.87 0.58", "C 1.84 -3.91 -0.16", "C 0.61 -1.87 -0.58", "C 1.83 -2.49 -0.25", "C 1.92 0.40 0.58", "C 3.07 -0.34 0.25", "C 0.61 2.52 0.52", "C 1.87 1.79 0.52", "C 0.62 3.92 0.30", "C 3.05 -1.76 0.00", "C 3.08 2.50 0.30", "C -4.30 -0.36 -0.16", "C -3.08 -2.50 -0.30", "C -3.07 0.34 -0.25", "C -1.92 -0.40 -0.58", "C -3.05 1.76 0.00", "C -0.62 -3.92 -0.30", "C -1.87 -1.79 -0.52", "C -0.61 -2.52 -0.52", "H -1.04 0.14 -0.86", "H -0.64 0.83 0.86", "H 1.04 -0.14 0.86", "H 0.64 -0.83 -0.86"], "landing_from_above": ["V -0.20 -0.35 0.51", "C -1.82 2.45 0.18", "C -0.60 1.76 0.55", "C 1.84 -3.91 -0.20", "C 0.64 -1.87 -0.73", "C 1.85 -2.50 -0.32", "C 1.83 0.37 0.56", "C 3.04 -0.35 0.19", "C 0.64 2.52 0.54", "C 1.86 1.81 0.54", "C 0.63 3.91 0.35", "C 3.05 -1.76 -0.06", "C 3.08 2.50 0.36", "C -4.31 -0.36 -0.20", "C -3.08 -2.50 -0.32", "C -3.09 0.35 -0.32", "C -1.94 -0.39 -0.73", "C -3.04 1.76 -0.07", "C -0.62 -3.92 -0.32", "C -1.88 -1.80 -0.62", "C -0.62 -2.53 -0.62", "H -1.18 0.17 -1.29", "H -0.76 1.15 1.52", "H 1.37 -0.08 1.52", "H 0.74 -0.94 -1.29"], "top_of_the_path": ["V 0.00 0.00 0.00", "C -1.85 2.49 0.27", "C -0.64 1.85 0.66", "C 1.85 -3.90 -0.19", "C 0.64 -1.85 -0.67", "C 1.85 -2.49 -0.28", "C 1.92 0.37 0.66", "C 3.08 -0.36 0.28", "C 0.63 2.53 0.62", "C 1.88 1.81 0.62", "C 0.62 3.92 0.36", "C 3.06 -1.77 0.00", "C 3.08 2.50 0.36", "C -4.30 -0.35 -0.19", "C -3.08 -2.50 -0.36", "C -3.08 0.36 -0.28", "C -1.93 -0.37 -0.67", "C -3.06 1.77 0.00", "C -0.62 -3.92 -0.36", "C -1.88 -1.81 -0.62", "C -0.63 -2.53 -0.62", "H -1.25 0.14 -1.42", "H -0.75 1.01 1.42", "H 1.25 -0.14 1.42", "H 0.75 -1.01 -1.42"]}, "run_times": ["relaxation with r²SCAN+rVV10 in our DFT code (2 atoms): 4 s on 8 vCPUs (AMD EPYC).", "starting structures, relaxed by the learned potential PET-MAD-S 1.6 (74 atoms): 76 s on 4 vCPUs (AMD EPYC).", "r²SCAN+rVV10 relaxations in our DFT code, with searches for lower electronic states, 16 runs (74 to 75 atoms): 94 to 668 s each on 16 vCPUs (AMD EPYC, AMD EPYC 9755, Intel Xeon).", "a search for resting places and paths, by the learned potential PET-MAD-S 1.6 (75 atoms): 169 s on 8 vCPUs (Intel Xeon).", "r²SCAN+rVV10 climbing elastic band in our DFT code, with a search for lower electronic states at its top, 2 runs (75 atoms): 1,999 to 2,444 s each on 16 vCPUs (AMD EPYC 9755, Intel Xeon).", "single points in our DFT code, with searches for lower electronic states, by r²SCAN+rVV10, rev-vdW-DF2, RPBE, 4 runs (1 to 75 atoms): 206 to 796 s each on 16 vCPUs (AMD EPYC, Intel Xeon).", "HSE06+rVV10 single point in our DFT code, started from r²SCAN+rVV10's, with searches for lower electronic states, 2 runs (75 atoms): 1,360 to 1,378 s each on 16 vCPUs (Intel Xeon).", "single points in our DFT code, with searches for lower electronic states, by r²SCAN+rVV10 (74 atoms): 151 s on 16 vCPUs (Intel Xeon).", "HSE06+rVV10 single point in our DFT code, started from r²SCAN+rVV10's, with searches for lower electronic states, 2 runs (1 to 74 atoms): 33 to 37 s each on one H200.", "r²SCAN+rVV10 relaxation of the solid metal in our DFT code (1 atoms): 11 s on 8 vCPUs (AMD EPYC)."]}